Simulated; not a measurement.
{"formula": "Li6O(AsO4)I", "space_group": "F-43m", "property": "band gap", "method": {"name": "HSE06, without phonons or spin–orbit coupling, but for the values that name the coupling", "program": "dft", "known_error": "In our tests on crystals other than halides to which it gave 4 to 6 eV, HSE06 missed 14 measured band gaps by 0.4 eV on average, nearly always too narrow, and 28 edges of absorption by as much, either way."}, "notes": ["The change that spin–orbit coupling makes to the gap is from HSE06 made self-consistent with it."], "caution": "The crystal's structure or ground state is in some doubt; see the notes after the results.", "values": {"band_gap_eV": 5.34, "gap_type": "indirect", "valence_top_at": "W", "conduction_bottom_at": "Γ", "least_direct_gap_eV": 5.43, "least_direct_gap_at": "Γ", "band_gap_with_spin_orbit_eV": 5.21, "least_direct_gap_with_spin_orbit_eV": 5.27}, "structure": {"cell": {"a": 8.552}, "sites": [["Li", "24f", 0.2325, 0, 0], ["As", "4c", 0.25, 0.25, 0.25], ["O", "4a", 0, 0, 0], ["O", "16e", 0.3643, 0.3643, 0.3643], ["I", "4d", 0.75, 0.75, 0.75]], "relaxed_in": "r²SCAN", "starting_structure": "a calculated one, made by putting other elements into a structure from the Materials Project or the Crystallography Open Database and relaxing it with the learned potential PET-OMat"}, "ground_state": {"method": "r²SCAN", "program": "dft", "energy_above_hull_meV_per_atom": 23, "band_gap_eV": 4.4, "band_gap_with_spin_orbit_eV": 4.31, "magnetic_order": "none"}, "notes_on_the_results": {"notes": ["The remaining notes are on the crystal's structure and ground state.", "The competing phase LiI in space group P6_3mc has its ions in tetrahedra, and isn't the usual form, which is rock salt."]}, "run_times": {"this_property": ["HSE06 single point with band energies, 2 runs (13 atoms, 3×3×3 k-mesh): 5 s (bands at 4 k-points) and 13 s (bands at 1 k-point) on 16 vCPUs.", "HSE06+SOC single point with band energies (13 atoms, 3×3×3 k-mesh, bands at 1 k-point): 27 s on 16 vCPUs (AMD EPYC).", "Together these used 12 vCPU-minutes."]}}